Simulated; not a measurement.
{"material": "amorphous AlNbO₄ on monolayer WSe₂", "family": "amorphous insulators on monolayer channels", "design": {"channel": "WSe2", "host": "Nb", "guest": "Al", "share": 0.5, "nitrogen": 0}, "what": "one periodic stack of amorphous AlNbO₄ and monolayer WSe₂, with two interfaces", "formula": "Al21Nb21W12H8O88Se24", "method": "A stack is periodic, with one perfect trigonal prismatic sheet of 12 formula units between the two faces of a film of the insulator. The film was melted and quenched alone by the learned potential PET-MAD, with every mass set to 25 u, and four hydrogens on each face, which extra anions balance (two H₂O in an oxide). Restraints kept it within 21 Å, the anions apart, and each hydrogen on an anion near its face. That potential, with D3's dispersion, laid the sheet on the film and set the stack's height. Then r²SCAN+rVV10 relaxed its atoms for up to about eight steps at Γ, and r²SCAN at one other k-point lined up the sheet and the film's middle by the potentials at their atoms. The insulator's edges are medians over 6 cells of the glass alone, which PET-MAD quenched and r²SCAN relaxed. They are from PBE0 with 1/ε∞ of exact exchange, in one snapshot of PET-MAD's zero-point and 300 K vibrations. The sheet is cut from the 2H crystal, as r²SCAN+rVV10 relaxes that. Its edges are the free sheet's in HSE06, each moved as spin–orbit coupling moves r²SCAN's. The code is our DFT code, but for the crystal, the spin–orbit shifts and the glass's ε∞, which are VASP's.", "check_against_measurements": {"summary": "This method failed its check, against 20 barriers for holes by photoemission on MoS₂ and WS₂ of one or more layers. A change of insulator was 1.31 eV off (root mean square), where 0.5 was allowed and predicting no change gives 1.28. The values were 1.0 eV off, and the worst, one each of TiO₂ and ZnO, 2.5 eV. Three changes of channel on silica were 0.95 eV off, against 0.57. Six conduction edges by internal photoemission were from 0.4 eV too low to 1.4 eV too high. These figures are from before hydrogen was tethered to the anions in the melt. The channel's gap, which the barrier for electrons subtracts, is unchecked, as are the density, the permittivity and the bonds.", "properties": {}}, "caveats": ["The barriers rest on the dipoles of the film's faces, which the potential and the assumed amount of hydrogen set, and the standard errors leave that out. The potential feels no long-range field, and nothing keeps a film unpolarised. So a stack's barriers are for the film's middle, between faces whose own can differ by 2 eV. An insulator that is grown on a sheet may meet it quite differently, and its screening of the sheet's gap isn't included.", "A stack has a gap if r²SCAN gives it over 0.3 eV at its one k-point. The others are averaged in, and the mean is unsound if they are the majority.", "By our own rule, a cell is partly crystallised if its cations' strongest Bragg peak is over half a perfect crystal's. Glassy ones have 0.15 to 0.4 of it, and some lie between.", "The hybrid's gaps of these glasses can miss those of real films by about 2 eV either way. Silica's is 9.9 eV against a measured 8.9 (Afanas'ev and Stesmans, 2000).", "The quick quench leaves defects in some films, such as molecules of water, or silicon with under four anions."], "this_stack": {"electron_barrier_ev": 0.094, "hole_barrier_ev": 4.006, "r2scan_gap_at_one_k_point_ev": 1.287}, "mean_of_all_stacks": {"electron_barrier_ev": 0.143, "hole_barrier_ev": 3.961, "percent_with_a_gap": 93.75}, "partly_crystallised": false, "strongest_bragg_peak_of_the_cations": 0.196, "closest_pair_across_without_hydrogen": {"atoms": "Se–O", "angstrom": 2.94}, "hydrogens_on_no_anion": 0, "oxygens_with_two_or_more_hydrogens": 1, "quench_ps": 14.7, "structure_from_learned_potential": {"lattice_angstrom": [[11.424, 0.0, 0.0], [-5.712, 9.894, 0.0], [0.0, 0.0, 27.021]], "sites_fractional": [["W", 0.181, 0.6651, 0.0688], ["Se", 0.8476, 0.3304, 0.0075], ["Se", 0.8478, 0.3328, 0.1306], ["W", 0.3484, 0.9986, 0.0693], ["Se", 0.0144, 0.6647, 0.0072], ["Se", 0.0131, 0.6645, 0.13], ["W", 0.1815, 0.1654, 0.0691], ["Se", 0.8476, 0.8321, 0.0072], ["Se", 0.8469, 0.8304, 0.1299], ["W", 0.3474, 0.4981, 0.0688], ["Se", 0.0152, 0.1655, 0.008], ["Se", 0.0142, 0.1647, 0.1306], ["W", 0.5141, 0.8317, 0.0692], ["Se", 0.1805, 0.498, 0.0074], ["Se", 0.1811, 0.4988, 0.1304], ["W", 0.5128, 0.3302, 0.0682], ["Se", 0.182, 0.9989, 0.0076], ["Se", 0.1803, 0.9977, 0.1304], ["W", 0.6802, 0.6649, 0.0683], ["Se", 0.3467, 0.3313, 0.007], ["Se", 0.348, 0.3318, 0.1304], ["W", 0.8475, 0.9983, 0.069], ["Se", 0.5135, 0.6653, 0.0071], ["Se", 0.5148, 0.6646, 0.1303], ["W", 0.6815, 0.1645, 0.0696], ["Se", 0.3483, 0.8323, 0.0075], ["Se", 0.3469, 0.8314, 0.1307], ["W", 0.8473, 0.4978, 0.0685], ["Se", 0.5165, 0.1642, 0.0084], ["Se", 0.5143, 0.1658, 0.1309], ["W", 0.014, 0.8313, 0.0687], ["Se", 0.6804, 0.4976, 0.0068], ["Se", 0.6785, 0.4968, 0.1286], ["W", 0.0144, 0.3316, 0.0692], ["Se", 0.6809, 0.9983, 0.0078], ["Se", 0.6811, 0.9977, 0.1309], ["Nb", 0.4241, 0.4387, 0.7582], ["O", 0.4149, 0.8205, 0.8037], ["O", 0.539, 0.3288, 0.4629], ["Al", 0.8607, 0.5891, 0.468], ["O", 0.0011, 0.4175, 0.7344], ["Nb", 0.8497, 0.5831, 0.5874], ["O", 0.8726, 0.0851, 0.3619], ["O", 0.0204, 0.4931, 0.2348], ["O", 0.1814, 0.8606, 0.6585], ["O", 0.2979, 0.4883, 0.6417], ["Nb", 0.2599, 0.042, 0.6419], ["O", 0.0312, 0.1754, 0.4597], ["O", 0.6747, 0.3037, 0.6993], ["Al", 0.5502, 0.68, 0.3303], ["Al", 0.7041, 0.4723, 0.8046], ["O", 0.2367, 0.9052, 0.763], ["O", 0.479, 0.0418, 0.4336], ["O", 0.2215, 0.798, 0.386], ["O", 0.5443, 0.3822, 0.7746], ["Nb", 0.2838, 0.3235, 0.6546], ["O", 0.679, 0.4057, 0.608], ["Nb", 0.6063, 0.9647, 0.8037], ["O", 0.9471, 0.7657, 0.4828], ["Nb", 0.0599, 0.1988, 0.5338], ["O", 0.6447, 0.0825, 0.3071], ["Nb", 0.1096, 0.895, 0.5281], ["Nb", 0.5183, 0.9861, 0.5963], ["Al", 0.3762, 0.6453, 0.4702], ["Al", 0.6817, 0.7272, 0.7879], ["O", 0.5147, 0.0967, 0.7838], ["Al", 0.8765, 0.0814, 0.4273], ["Al", 0.8577, 0.3797, 0.3909], ["O", 0.8937, 0.8398, 0.2903], ["O", 0.1519, 0.5828, 0.6064], ["Al", 0.8537, 0.162, 0.6271], ["O", 0.8672, 0.3587, 0.3256], ["Al", 0.5393, 0.405, 0.3117], ["Al", 0.2995, 0.9534, 0.4183], ["O", 0.4142, 0.7143, 0.3358], ["O", 0.3247, 0.4066, 0.8168], ["O", 0.697, 0.8432, 0.3361], ["O", 0.6187, 0.3266, 0.2859], ["O", 0.4773, 0.1088, 0.6302], ["Nb", 0.2491, 0.5195, 0.5726], ["O", 0.7265, 0.8042, 0.5125], ["Nb", 0.2527, 0.7542, 0.7695], ["O", 0.6791, 0.049, 0.6309], ["O", 0.1086, 0.5838, 0.3412], ["O", 0.7185, 0.6046, 0.4484], ["Nb", 0.5666, 0.9781, 0.4815], ["Al", 0.7162, 0.0008, 0.3326], ["O", 0.9598, 0.3315, 0.4219], ["Al", 0.3612, 0.0752, 0.7594], ["Al", 0.5165, 0.2183, 0.4134], ["Al", 0.8108, 0.6615, 0.2815], ["Al", 0.8078, 0.7825, 0.4635], ["O", 0.1511, 0.3916, 0.5078], ["O", 0.7981, 0.1052, 0.7934], ["O", 0.2518, 0.5678, 0.422], ["O", 0.8707, 0.1022, 0.9038], ["O", 0.1131, 0.6299, 0.8075], ["O", 0.6708, 0.8131, 0.6369], ["O", 0.3571, 0.324, 0.3033], ["O", 0.2537, 0.3233, 0.7225], ["O", 0.8352, 0.4713, 0.7714], ["Al", 0.2189, 0.7287, 0.6466], ["Al", 0.9793, 0.4704, 0.7937], ["O", 0.5203, 0.0626, 0.5327], ["O", 0.8479, 0.5108, 0.5247], ["Nb", 0.9355, 0.1895, 0.841], ["O", 0.2517, 0.9905, 0.5726], ["Nb", 0.2752, 0.24, 0.3619], ["O", 0.4568, 0.6036, 0.5745], ["O", 0.0224, 0.7438, 0.5728], ["Al", 0.984, 0.5074, 0.295], ["Nb", 0.6274, 0.7452, 0.5712], ["Nb", 0.5475, 0.3028, 0.6524], ["O", 0.6393, 0.5837, 0.3044], ["O", 0.6569, 0.8441, 0.824], ["O", 0.6607, 0.3465, 0.8531], ["O", 0.4981, 0.3455, 0.3743], ["O", 0.68, 0.267, 0.3866], ["O", 0.3312, 0.1084, 0.3912], ["O", 0.9671, 0.3653, 0.8424], ["O", 0.9261, 0.6217, 0.3113], ["O", 0.3016, 0.3304, 0.4277], ["O", 0.8562, 0.9159, 0.4231], ["O", 0.1789, 0.3044, 0.5852], ["O", 0.7328, 0.6301, 0.8176], ["Nb", 0.7375, 0.925, 0.6938], ["Nb", 0.1389, 0.3685, 0.4273], ["O", 0.0856, 0.1877, 0.8272], ["O", 0.148, 0.1119, 0.6508], ["O", 0.9137, 0.5713, 0.6557], ["O", 0.3416, 0.1444, 0.8155], ["O", 0.7831, 0.8338, 0.738], ["O", 0.2418, 0.6859, 0.7069], ["O", 0.4163, 0.1439, 0.9075], ["Al", 0.0334, 0.6853, 0.368], ["O", 0.5176, 0.5818, 0.3852], ["O", 0.9206, 0.5494, 0.4136], ["O", 0.0589, 0.0313, 0.5318], ["O", 0.7418, 0.0743, 0.4602], ["O", 0.8918, 0.0808, 0.6746], ["O", 0.6087, 0.9424, 0.7311], ["Nb", 0.8681, 0.416, 0.6945], ["O", 0.8092, 0.6231, 0.2197], ["O", 0.3822, 0.827, 0.6203], ["O", 0.5226, 0.6237, 0.7573], ["O", 0.4523, 0.5482, 0.4826], ["Nb", 0.9316, 0.9233, 0.351], ["O", 0.219, 0.913, 0.4757], ["O", 0.3783, 0.2527, 0.6136], ["O", 0.4825, 0.4167, 0.6812], ["O", 0.1493, 0.3178, 0.3634], ["Al", 0.2718, 0.6749, 0.3673], ["O", 0.4824, 0.8106, 0.4509], ["O", 0.3668, 0.1424, 0.7022], ["O", 0.9033, 0.1564, 0.5654], ["O", 0.5013, 0.6728, 0.2586], ["O", 0.8904, 0.3216, 0.6431], ["O", 0.2958, 0.651, 0.5239], ["Nb", 0.5244, 0.1722, 0.85], ["O", 0.984, 0.8094, 0.3794], ["O", 0.5981, 0.0608, 0.8645], ["O", 0.7443, 0.6604, 0.5852], ["Nb", 0.5179, 0.4734, 0.4372], ["O", 0.5772, 0.8842, 0.5482], ["Al", 0.688, 0.2479, 0.3182], ["O", 0.1075, 0.0734, 0.3448], ["H", 0.4419, 0.71, 0.256], ["H", 0.5422, 0.6742, 0.2271], ["H", 0.7855, 0.5306, 0.2146], ["H", 0.0388, 0.4226, 0.2261], ["H", 0.8734, 0.0228, 0.9137], ["H", 0.2702, 0.1591, 0.8274], ["H", 0.2318, 0.3301, 0.8222], ["H", 0.3238, 0.0751, 0.9132]]}, "structure_after_r2scan": {"lattice_angstrom": [[11.424, 0.0, 0.0], [-5.712, 9.894, 0.0], [0.0, 0.0, 27.021]], "sites_fractional": [["W", 0.199, 0.6369, 0.0697], ["Se", 0.8659, 0.3027, 0.0078], ["Se", 0.8665, 0.3041, 0.1316], ["W", 0.3669, 0.9698, 0.07], ["Se", 0.0328, 0.6365, 0.0075], ["Se", 0.0318, 0.6378, 0.131], ["W", 0.2005, 0.1372, 0.0698], ["Se", 0.8655, 0.8031, 0.0073], ["Se", 0.8663, 0.8037, 0.1311], ["W", 0.3657, 0.4693, 0.07], ["Se", 0.0337, 0.137, 0.0084], ["Se", 0.0327, 0.1363, 0.1313], ["W", 0.5326, 0.8033, 0.0702], ["Se", 0.1996, 0.4703, 0.008], ["Se", 0.1991, 0.4703, 0.1317], ["W", 0.532, 0.3019, 0.0691], ["Se", 0.2009, 0.9708, 0.0079], ["Se", 0.1991, 0.9695, 0.1313], ["W", 0.7003, 0.6364, 0.0694], ["Se", 0.366, 0.3041, 0.0077], ["Se", 0.3668, 0.3028, 0.1316], ["W", 0.8656, 0.9693, 0.0695], ["Se", 0.5324, 0.6365, 0.0083], ["Se", 0.534, 0.6361, 0.1315], ["W", 0.7004, 0.1364, 0.0702], ["Se", 0.3665, 0.8031, 0.0081], ["Se", 0.3655, 0.8028, 0.1319], ["W", 0.866, 0.4697, 0.0693], ["Se", 0.5349, 0.1354, 0.0084], ["Se", 0.5332, 0.1369, 0.1318], ["W", 0.0323, 0.8036, 0.0691], ["Se", 0.699, 0.4692, 0.0072], ["Se", 0.6974, 0.4674, 0.1303], ["W", 0.0327, 0.3037, 0.0697], ["Se", 0.6982, 0.9692, 0.0081], ["Se", 0.7002, 0.9696, 0.132], ["Nb", 0.422, 0.4478, 0.7571], ["O", 0.4115, 0.83, 0.8016], ["O", 0.5314, 0.3382, 0.4633], ["Al", 0.853, 0.5966, 0.4683], ["O", 0.0006, 0.4312, 0.7304], ["Nb", 0.8429, 0.5911, 0.5874], ["O", 0.8671, 0.088, 0.3588], ["O", 0.9954, 0.4975, 0.2353], ["O", 0.1734, 0.8688, 0.6583], ["O", 0.2937, 0.498, 0.6413], ["Nb", 0.2552, 0.0505, 0.6429], ["O", 0.0331, 0.181, 0.4602], ["O", 0.6679, 0.3071, 0.6986], ["Al", 0.5403, 0.6823, 0.3285], ["Al", 0.7003, 0.4779, 0.8027], ["O", 0.2369, 0.9205, 0.7615], ["O", 0.47, 0.048, 0.4338], ["O", 0.2124, 0.8018, 0.386], ["O", 0.5412, 0.389, 0.7723], ["Nb", 0.2773, 0.3316, 0.6539], ["O", 0.6741, 0.4161, 0.6092], ["Nb", 0.6047, 0.9735, 0.8039], ["O", 0.9396, 0.7725, 0.4844], ["Nb", 0.0549, 0.204, 0.5335], ["O", 0.6306, 0.0802, 0.3118], ["Nb", 0.1054, 0.9003, 0.5291], ["Nb", 0.5087, 0.9944, 0.5943], ["Al", 0.3674, 0.6531, 0.47], ["Al", 0.6789, 0.7351, 0.7858], ["O", 0.5149, 0.108, 0.7848], ["Al", 0.879, 0.1086, 0.4246], ["Al", 0.852, 0.3783, 0.3933], ["O", 0.8837, 0.8408, 0.293], ["O", 0.1437, 0.5887, 0.6058], ["Al", 0.8447, 0.1689, 0.6247], ["O", 0.8587, 0.3573, 0.3279], ["Al", 0.5314, 0.4068, 0.3117], ["Al", 0.2907, 0.9573, 0.4185], ["O", 0.4023, 0.7131, 0.3347], ["O", 0.3244, 0.4175, 0.8159], ["O", 0.6872, 0.842, 0.3402], ["O", 0.6095, 0.3251, 0.2889], ["O", 0.4699, 0.117, 0.63], ["Nb", 0.2421, 0.5263, 0.5723], ["O", 0.7187, 0.811, 0.5114], ["Nb", 0.2495, 0.7677, 0.768], ["O", 0.6703, 0.0576, 0.6281], ["O", 0.0976, 0.5856, 0.3418], ["O", 0.7148, 0.6173, 0.4462], ["Nb", 0.56, 0.9835, 0.4803], ["Al", 0.7049, 0.9981, 0.3341], ["O", 0.9445, 0.31, 0.4209], ["Al", 0.3629, 0.0898, 0.7605], ["Al", 0.508, 0.2243, 0.4147], ["Al", 0.8014, 0.6626, 0.2821], ["Al", 0.8071, 0.7974, 0.4628], ["O", 0.1487, 0.399, 0.5075], ["O", 0.7963, 0.1103, 0.7934], ["O", 0.2412, 0.5719, 0.4222], ["O", 0.8771, 0.1232, 0.9037], ["O", 0.1066, 0.6431, 0.8048], ["O", 0.66, 0.822, 0.6348], ["O", 0.3491, 0.3242, 0.3029], ["O", 0.2494, 0.3329, 0.7219], ["O", 0.8304, 0.4767, 0.7683], ["Al", 0.21, 0.7362, 0.6455], ["Al", 0.9778, 0.4809, 0.7905], ["O", 0.517, 0.0738, 0.5312], ["O", 0.8371, 0.5165, 0.525], ["Nb", 0.9378, 0.1998, 0.84], ["O", 0.2474, 0.9986, 0.5731], ["Nb", 0.2667, 0.2431, 0.3614], ["O", 0.4491, 0.6089, 0.573], ["O", 0.0204, 0.7491, 0.5731], ["Al", 0.9691, 0.5074, 0.2968], ["Nb", 0.6193, 0.7521, 0.5698], ["Nb", 0.5417, 0.3105, 0.6535], ["O", 0.6279, 0.585, 0.3031], ["O", 0.6514, 0.849, 0.8221], ["O", 0.6607, 0.3556, 0.8518], ["O", 0.4892, 0.3502, 0.3751], ["O", 0.673, 0.272, 0.3894], ["O", 0.3218, 0.1138, 0.3928], ["O", 0.9698, 0.3755, 0.8378], ["O", 0.9102, 0.6197, 0.315], ["O", 0.2912, 0.333, 0.4289], ["O", 0.8585, 0.9352, 0.4242], ["O", 0.171, 0.3116, 0.5858], ["O", 0.7297, 0.6365, 0.8145], ["Nb", 0.7305, 0.9328, 0.6925], ["Nb", 0.1404, 0.3737, 0.4275], ["O", 0.087, 0.1966, 0.8261], ["O", 0.1426, 0.1196, 0.6516], ["O", 0.912, 0.5834, 0.6551], ["O", 0.3434, 0.1564, 0.8174], ["O", 0.7782, 0.8407, 0.7353], ["O", 0.24, 0.6991, 0.7056], ["O", 0.4223, 0.1549, 0.9097], ["Al", 0.0224, 0.6873, 0.3694], ["O", 0.5033, 0.58, 0.3828], ["O", 0.9157, 0.5488, 0.4163], ["O", 0.0535, 0.0367, 0.534], ["O", 0.7332, 0.0767, 0.4581], ["O", 0.8839, 0.0888, 0.672], ["O", 0.6054, 0.9533, 0.7298], ["Nb", 0.863, 0.4247, 0.6924], ["O", 0.8093, 0.6268, 0.2212], ["O", 0.3714, 0.8348, 0.6178], ["O", 0.5194, 0.6321, 0.7552], ["O", 0.4467, 0.5587, 0.4809], ["Nb", 0.9244, 0.9282, 0.3525], ["O", 0.2127, 0.914, 0.4766], ["O", 0.3714, 0.2607, 0.6136], ["O", 0.4773, 0.4259, 0.6806], ["O", 0.1449, 0.3246, 0.3626], ["Al", 0.2616, 0.6787, 0.3664], ["O", 0.4707, 0.8167, 0.449], ["O", 0.3656, 0.1545, 0.7027], ["O", 0.8959, 0.1623, 0.5631], ["O", 0.5135, 0.7009, 0.2575], ["O", 0.8817, 0.3288, 0.6405], ["O", 0.2881, 0.6589, 0.5238], ["Nb", 0.5252, 0.1806, 0.8517], ["O", 0.974, 0.8118, 0.3822], ["O", 0.5983, 0.0671, 0.8646], ["O", 0.7407, 0.6715, 0.5847], ["Nb", 0.5152, 0.4843, 0.4365], ["O", 0.5652, 0.8888, 0.5464], ["Al", 0.6793, 0.2476, 0.321], ["O", 0.1025, 0.0776, 0.3452], ["H", 0.4416, 0.7206, 0.2517], ["H", 0.5361, 0.67, 0.2275], ["H", 0.839, 0.5633, 0.2137], ["H", 0.0212, 0.4349, 0.2229], ["H", 0.9196, 0.0877, 0.9251], ["H", 0.2686, 0.1633, 0.8307], ["H", 0.232, 0.3396, 0.8214], ["H", 0.3305, 0.0919, 0.9194]]}, "definitions": "The barrier for holes is the channel's valence edge less the insulator's, and that for electrons is the insulator's conduction edge less the channel's. By our own rule, the glass's valence edge passes over one filled level for every 20 anions, which in oxides usually puts it 0.2 to 0.7 eV under the highest, and with nitrogen can put it further. Its conduction edge passes over up to as many empty levels that are spread over fewer than ten atoms.", "run_times": ["r²SCAN and HSE06 on the channel in our DFT code, 2 runs (3 to 12 atoms): 24 to 45 s each on 16 vCPUs (AMD EPYC, Intel Xeon).", "melt, quench and vibrations of the glass with PET-MAD, 6 runs (108 atoms): 1,263 to 2,820 s each on 4 vCPUs (AMD EPYC, Intel Xeon).", "r²SCAN relaxation of the glass in our DFT code, 6 runs (108 atoms): 169 to 514 s each on 16 vCPUs (AMD EPYC, Intel Xeon).", "levels of the glass in our DFT code, once with HSE06 and twice with dielectric-dependent PBE0, 6 runs (108 atoms): 266 to 486 s each on 16 vCPUs (AMD EPYC, Intel Xeon).", "melt and quench of the film with PET-MAD, 16 runs (138 atoms): 1,612 to 2,773 s each on 4 vCPUs (AMD EPYC).", "relaxation of the sheet on the film with PET-MAD and D3, 16 runs (174 atoms): 408 to 718 s each on 4 vCPUs (AMD EPYC).", "r²SCAN+rVV10 relaxation of the stack in our DFT code, 16 runs (174 atoms): 78 to 182 s each on 16 vCPUs (AMD EPYC)."]}